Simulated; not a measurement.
{"formula": "Ba7SnBi2O2", "space_group": "I4/mmm", "property": "surface energy and work function", "of": {"face": "(1 0 1)", "terminations": ["BaO, with Ba at 0.50 Å beneath it as cut", "Ba, with Bi at 0.64 Å beneath it as cut"]}, "method": {"name": "r²SCAN+rVV10 on a slab", "program": "dft", "known_error": "In our r²SCAN tests, work functions were 0.2 eV too low on average and up to 0.7 (37 faces of 16 crystals), and five elements' mean surface energies within 21% of measurement; compounds' are untested."}, "notes": ["The surface stress is rough: in our test on one face of a metal, it went from 0.8 to 1.9 N/m with the mesh and the thickness.", "The slab's two sides differ, so its energy and stress are their means, and any pair of numbers is in the order of the terminations.", "The slab is bare and stoichiometric. A learned potential (PET-OMat) chose its cut and starting positions, from which r²SCAN+rVV10 relaxed it, with its middle held. A reconstruction may have been missed, and no other thickness was tried.", "The values leave out spin–orbit coupling.", "The remaining notes are on the crystal's structure and ground state.", "Without spin–orbit coupling, the gap in r²SCAN+rVV10 of a compound of Pb, Bi or Po can be far wider than the real one, as it is in PbTe and Bi₂Te₃."], "structure": {"cell": {"a": 5.357, "c": 29.175}, "sites": [["Ba", "2a", 0, 0, 0], ["Ba", "4e", 0, 0, 0.1987], ["Ba", "8g", 0, 0.5, 0.0937], ["Sn", "2b", 0, 0, 0.5], ["Bi", "4e", 0, 0, 0.3204], ["O", "4e", 0, 0, 0.0955]], "relaxed_in": "r²SCAN+rVV10", "starting_structure": "a calculated one from the Alexandria database", "slab": {"atoms": 24, "thickness_A": 10.5, "surface_cell": {"a": 5.36, "b": 15.07, "gamma": 100.2}}}, "values": {"mean_surface_energy_J_per_m2": 0.68, "work_function_eV": [1.98, 2.49], "mean_tensile_surface_stress_averaged_over_directions_N_per_m": 0.4, "outer_atoms_move_out_from_slab_middle_A": [{"O": -0.19, "Ba": 0.05}, {"Ba": -0.51}]}, "ground_state": {"method": "r²SCAN+rVV10", "program": "dft", "energy_above_hull_meV_per_atom": 6, "magnetic_order": "none"}, "notes_on_the_results": {"notes": ["The cut breaks 7.6 Ba–Bi (3.67 to 3.83 Å), 5.0 Ba–Sn (3.79 to 3.83 Å) and 3.8 Ba–O (2.68 to 3.01 Å) bonds per nm², for the two new faces together.", "Another cut of this face gives 0.69 J/m², as the mean of its two sides.", "Another cut of this face gives 0.68 J/m²."]}, "run_times": {"this_property": ["The learned potential PET-OMat, first guess at the structure, which DFT may not use (12 atoms): 10 s on 4 vCPUs (AMD EPYC).", "The learned potential PET-OMat, screening and relaxations of candidate slabs, 3 runs (at most 112 atoms): from 94 s (1 face) to 5.5 min (14 faces) on 16 vCPUs, summing to 9.5 min.", "r²SCAN+rVV10 relaxation in a fixed cell, 6 runs (cell with vacuum): from 8 s (12 atoms, 49 k-points, 5 steps) to 3.6 min (72 atoms, 12 k-points, 8 steps) on 16 vCPUs (AMD EPYC), summing to 12 min.", "r²SCAN+rVV10 single point, 12 runs: from 9 s (12 atoms, 121 k-points, cell with vacuum) to 3.3 min (72 atoms, 24 k-points, cell with vacuum) on 16 vCPUs (AMD EPYC), summing to 16 min.", "r²SCAN+rVV10 single point with band energies, 2 runs (cell with vacuum): 21 s (12 atoms, 121 k-points, bands at 17 k-points) and 7.0 min (48 atoms, 24 k-points, bands at 14 k-points) on 16 vCPUs (Intel Xeon).", "Together these used 12 vCPU-hours.", "These runs were for 6 cuts of its faces together."]}}